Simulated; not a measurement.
{"film": "amorphous In–Si–Zn oxide (In:Si:Zn = 3:1:2)", "defect": "one H in an oxygen vacancy", "series": "Single H atoms in oxygen vacancies in amorphous In–Si–Zn oxide (In:Si:Zn = 3:1:2), from site to site", "method": "Plane-wave PAW DFT in our DFT code, at the one k-point (¼, ¼, ¼) and at the film's own fixed lattice. r²SCAN found the structures, with the middle of a smooth cutoff at 330 eV in the searches and then at 540 eV. HSE06, DD-PBE0 and HISS are single points at those structures, at 510 eV. DD-PBE0 has 1/ε∞ = 0.282 of exact exchange, by the film's calculated ε∞, and HISS is a double range-separated hybrid. An even number of electrons was relaxed without spin, and then tested for a lower magnetic state in r²SCAN, but in the hybrids only at saddles with a narrow gap. \"HSE06, relaxed\" is no single point, but has each structure converged again in HSE06. At each charge DFT relaxed starting structures about the site, and for a full shell that stayed there a learned potential proposed more. The lowest form at the site was taken, which needn't be the lowest in the cell. Where hops were searched, it then settled, step by step, into any lower minimum that it reaches with its electrons kept, either over less than 0.2 eV or, if that minimum is no hop away, by a way no higher than its lowest hop. Values are for the settled form unless they say otherwise. Only forms with the H on metal were searched, and a hydroxyl beside trapped electrons may lie lower, as one did by 1.1 eV in r²SCAN in a cell of amorphous SnO₂. Further electrons count as the defect's if a metal within 4.2 Å of the H has a good share of them, so their trap may be a new bond beside it. Some starts at −1 moved metals, an O or the H by 1 to 3 Å to make room for one, and how fast such a form arises is unknown. The learned potential followed up only the first round of those starts, and only where that gave a new or lower form. A formation energy has the Fermi level at the conduction edge, counts O from ½O₂ and H from ½H₂ at rest, and has Kumagai and Oba's correction for a charge's images. A level (q/q′) is the Fermi level at which those charges tie. Levels are counted from the same method's conduction edge in the perfect cell, with its atoms at rest, so a negative one is in the gap and a positive one in the band. That edge is at Γ, from a 2×2×2 mesh. Electrons that spread over more than a quarter of the atoms are the band's, and give no value. Atoms' shares and charges, lengths and harmonic wavenumbers are r²SCAN's. A free energy adds the ideal gas and three modes for each atom that comes or goes, and no other change in the film's vibrations or edges. To see whether the glass itself had relaxed, each full shell's form was undone, with any missing O put back in the best of up to 25 holes. A form one hop away wasn't, and may include such a gain. It's the end of one of the lowest few hops, and others may end lower. A metal counts as bonded to O and to H within 2.65 and 2.45 Å for In, 2.15 and 1.95 Å for Si and 2.5 and 2.25 Å for Zn. A bond to O is broken or made if it passes that by 0.15 Å on both sides. Coordinates are in Å from the O, the vacant site, the H or the middle of two H.", "film's_making": "The film is modelled by 6 cubic and periodic cells of 145 atoms, with no surface and no hydrogen of their own. They're fully oxidised (In at +3, Si at +4, Zn at +2), so no cation dopes them, and they have no carriers. A learned potential cooled each from a melt, at 30 K/ps from 1,900 to 700 K, at no pressure. Its cations began mixed at random, and cells so small can't show whether they would separate. r²SCAN relaxed the cells to zero pressure, though a cube keeps a shear stress, mostly of 1 to 2 GPa, and aged them: it put a vacancy (neutral, and +2) or a proton at each O, or a hydride beside each metal atom, relaxed, undid that and relaxed again, and kept forms that were over 0.04 eV lower with no O–O or metal–metal bond. A wider search can still find lower ones. A sputtered or ALD film isn't made so, and its structure may differ.", "known_errors": "A random sample of defects was repeated, across some tens of amorphous oxides of In or Sn with various other cations. At the same structures, 34 r²SCAN levels differed in VASP by 0.03 eV, and 70 formation energies by 0.05 (root mean squares; 2 and 4% of the gap). From each method's conduction edge, 136 levels lay on average 0.53 eV higher in r²SCAN than in the RPA with G₀W₀'s edge, and 0.38 higher in HSE06 (20 and 14% of G₀W₀'s gap). DD-PBE0's and HISS's differed from the RPA's by 2 and 4% of it (root mean squares), though their gaps are 19 and 23% wider. None of those was a one-electron level, or that of a hydroxyl's own search. The following tests are of the same methods in amorphous In–Ga–Zn oxides, and not in this film. At 34 sites r²SCAN's search was repeated with twice the effort and another seed. Of their 60 forms, 49 kept their energy within 0.05 eV. Seven came out lower, by up to 0.4 eV (about 30% of r²SCAN's gap), and four higher, by up to 0.75. Forms in five compositions were relaxed again in cells eight times as large, in r²SCAN at the lower cutoff and with no new search. Some bare vacancies then gave their electrons to the band, and fell by 0.4 to 1.5 eV (30% of r²SCAN's gap or more), so the small cell can hold forms that a film wouldn't. They were all three neutral ones whose filled level lay within 0.3 eV of the conduction edge, three of 13 from there to 0.7, and seven of nine at +1 within 0.6, but none of 13 deeper forms. With electrons kept at the defect, 39 levels moved by 0.05 eV (root mean square; 4% of that gap), and 81 formation energies by 0.06, but 20 others, in which more than five atoms move over 0.5 Å, by 0.18 (15%). Those tests were made before starts that rearrange the film were added at −1. With about twice the starts, that form's energy then stayed within 0.05 eV at 11 of 16 sites, fell at two, by up to 0.7 eV (about half of r²SCAN's gap), and rose at three, by up to 0.5. In cells eight times as large, 20 forms with two electrons trapped beside one H were relaxed again too. Five of the nine whose filled level lay over r²SCAN's conduction edge or within 0.3 eV of it gave them to the band, but none of 11 deeper ones. With their electrons kept, their levels moved by 0.05 eV (root mean square; 3% of r²SCAN's gap).", "lab_check": "Nothing that this method gives for defects in this film has been checked against measurements. Against six measured amorphous oxides with Sn or Mg, HSE06's gaps were on average 31% too narrow, and HISS's and DD-PBE0's 12 and 15% off (root mean squares). What follows is of the same method in oxides of In, Ga and Zn alone. We found no measured thermodynamic level or formation energy of this defect in an amorphous film, so those and their trends with composition are unchecked. In crystalline ZnO, r²SCAN makes H on an O site a shallow donor, as is observed. Five of hydrogen's harmonic wavenumbers in crystalline ZnO and In₂O₃ were 5.3% from measured ones in r²SCAN (root mean square, with the stretches' anharmonicity taken out), which just misses our bar of 5%. This defect's two were 8% low and 5% high. HSE06's gap of amorphous InGaZnO₄ is 21% under measured ones, and DD-PBE0's and HISS's are 8 to 9% over.", "cell": {"atoms": "In30 Si10 Zn20 O85", "side_Å": 12.18, "film's_density_g/cm³": 5.81}, "site": "cell 1, site 92 (In4), an O that was chosen at random, apart from its cell's others", "that_O_in_the_perfect_film": {"its_metals_(and_how_many_O_each_has)": "In at 2.11 Å (5 O), In at 2.13 Å (6 O), In at 2.19 Å (6 O), In at 2.39 Å (5 O)", "Bader_charge_e": -1.29, "electron's_potential_energy_over_the_mean_at_O_eV": 0.4, "atoms_within_3.5_Å_xyz": "O 0.00 0.00 0.00; In -1.49 -1.28 -0.77; In -0.60 -0.35 2.01; In 1.95 -0.24 -0.97; In 0.68 2.27 0.36; O 0.66 1.41 2.29; O 1.61 1.83 -1.40; O -1.45 -2.15 1.18; O -2.24 0.51 -1.73; O 1.33 -1.49 2.29; O 2.11 -2.30 -0.15; O 1.28 -1.48 -2.49; O -2.71 0.66 1.73; O 3.20 0.65 0.51"}, "cell's_gap_eV": {"r²SCAN": 1.55, "HSE06": 2.65, "DD-PBE0": 3.65, "HISS": 3.57, "HSE06, relaxed": 2.72}, "calculated_static_permittivity_in_the_correction": 13.3, "charges": [{"charge": "+1", "starting_structures": "28", "hydrogen_is": "H on metal", "hydrogen": [{"nearest_O_Å": 2.574, "its_metals": "In at 1.91 Å (4 O), In at 2.08 Å (5 O)", "Bader_charge_e": -0.47}], "from_the_chosen_site_Å": 0.41, "film's_change": {"furthest_move": "Zn by 0.67 Å", "move_over_0.5_Å": "2 Zn and 2 O", "bonds_broken": "5 Zn–O", "bonds_made": "3 Zn–O"}, "atoms_within_3.5_Å_xyz": "H 0.00 0.00 0.00; In -1.42 -1.04 -0.75; In -0.53 0.03 2.01; In 2.22 0.13 -1.05; O -1.35 -1.80 1.25; O 1.20 1.92 -1.37; O -2.01 0.88 -1.59; O 1.44 -0.99 2.26; O 0.61 1.81 2.17; O 2.28 -1.80 -0.14; In 0.93 2.87 0.41; O 1.57 -1.14 -2.54; O -2.55 1.02 1.74; Si 2.00 -2.20 1.37; O -1.01 -2.25 -2.35", "H's_wavenumbers_cm⁻¹": [1222, 968, 645], "formation_energy_eV": {"r²SCAN": 2.96, "HSE06": 2.89, "DD-PBE0": 3.33, "HISS": 3.45, "HSE06, relaxed": 2.91}, "of_which_the_images'_correction_in_r²SCAN_eV": 0.08, "a_lower_form_one_hop_away": {"hop": "from H on metal to a hydroxyl", "barrier_in_r²SCAN_eV": 1.22, "formation_energy_eV": {"r²SCAN": 2.11, "HSE06": 1.97, "DD-PBE0": 2.43, "HISS": 2.67, "HSE06, relaxed": 1.99}}, "to_add_for_a_free_energy_eV": {"note": "Those two gases can't be in equilibrium together. In H₂, water sets a far lower potential for O, which wasn't calculated."}}, {"charge": "0", "starting_structures": "6, of which 5 gave electrons to the conduction band", "hydrogen_is": "H on metal", "hydrogen": [{"nearest_O_Å": 2.598, "its_metals": "In at 1.87 Å (4 O), In at 2.09 Å (5 O), In at 2.32 Å (5 O)", "Bader_charge_e": -0.48}], "trapped_electrons": {"of_the_highest_filled_level": "Zn with 3 O has 22% (and gains 0.29 e), In with 4 O has 16% (and gains 0.34 e)", "closest_of_those_metals": "Zn–In at 2.88 Å, against 3.16 in the perfect film"}, "from_the_chosen_site_Å": 0.62, "film's_change": {"furthest_move": "O by 2.00 Å", "move_over_0.5_Å": "2 O and 1 In", "bonds_broken": "3 In–O and 1 Zn–O", "bonds_made": "4 In–O"}, "trapped_electrons'_Kohn–Sham_level_eV": {"r²SCAN": -0.35, "HSE06": -0.86, "DD-PBE0": -1.75, "HISS": -1.4, "HSE06, relaxed": -0.82}, "formation_energy_eV": {"r²SCAN": 5.81, "HSE06": 5.53, "DD-PBE0": 5.55, "HISS": 5.79, "HSE06, relaxed": 5.52}}, {"charge": "−1", "starting_structures": "73, of which 52 gave electrons to the conduction band, 1 went to another place or bonding and 3 trapped their charge elsewhere in the film", "hydrogen_is": "H on metal", "hydrogen": [{"nearest_O_Å": 2.438, "its_metals": "In at 1.98 Å (4 O), In at 1.99 Å (5 O)", "Bader_charge_e": -0.46}], "trapped_electrons": {"of_the_highest_filled_level": "In with 3 O has 29% (and gains 0.97 e)"}, "from_the_chosen_site_Å": 1.61, "film's_change": {"furthest_move": "O by 1.36 Å", "move_over_0.5_Å": "5 O and 2 Zn", "bonds_broken": "4 In–O and 3 Zn–O", "bonds_made": "3 In–O and 5 Zn–O"}, "atoms_within_3.5_Å_xyz": "H 0.00 0.00 0.00; In 1.43 1.36 -0.15; In 0.12 -1.50 1.30; O 1.76 0.35 1.65; O -1.97 -0.58 1.32; In -1.68 1.53 1.28; O -0.28 2.65 0.15; O -1.26 -0.73 -2.34; O 1.97 0.44 -1.91; In -0.36 -2.56 -1.44; In -2.97 -0.72 -0.81; O -2.93 1.41 -0.53", "H's_wavenumbers_cm⁻¹": [1192, 937, 625], "trapped_electrons'_Kohn–Sham_level_eV": {"r²SCAN": -0.42, "HSE06": -1.0, "DD-PBE0": -1.9, "HISS": -1.55, "HSE06, relaxed": -0.99}, "formation_energy_eV": {"r²SCAN": 4.66, "HSE06": 4.16, "DD-PBE0": 3.75, "HISS": 4.09, "HSE06, relaxed": 4.12}, "of_which_the_images'_correction_in_r²SCAN_eV": 0.1, "to_add_for_a_free_energy_eV": {"note": "Those two gases can't be in equilibrium together. In H₂, water sets a far lower potential for O, which wasn't calculated."}}], "level_(+1/−1)_from_the_conduction_edge_eV": {"r²SCAN": 0.85, "HSE06": 0.63, "DD-PBE0": 0.21, "HISS": 0.32, "HSE06, relaxed": 0.61}, "that_level_with_the_lower_forms_one_hop_away_eV": {"r²SCAN": 1.28, "HSE06": 1.09, "DD-PBE0": 0.66, "HISS": 0.71, "HSE06, relaxed": 1.07}, "stable_charge_at_the_conduction_edge,_before_any_hop": {"r²SCAN": "+1", "HSE06": "+1", "DD-PBE0": "+1", "HISS": "+1", "HSE06, relaxed": "+1"}, "those_methods_agree_on_it": true, "formation_energy_of_this_site's_vacancy_with_no_H,_before_any_settling_elsewhere,_by_charge_eV": {"+2": {"r²SCAN": 3.43, "HSE06": 3.45, "DD-PBE0": 4.34, "HISS": 4.52, "HSE06, relaxed": 3.51}, "0": {"r²SCAN": 3.09, "HSE06": 2.81, "DD-PBE0": 2.86, "HISS": 3.19}}, "energy_of_filling_it_from_H₂,_for_each_H,_with_electrons_at_the_conduction_edge_eV": {"from charge 0 to +1": {"r²SCAN": -0.12, "HSE06": 0.08, "DD-PBE0": 0.47, "HISS": 0.27}, "from charge +2 to +1": {"r²SCAN": -0.46, "HSE06": -0.56, "DD-PBE0": -1.01, "HISS": -1.07, "HSE06, relaxed": -0.59}}, "notes": ["At charge 0, in r²SCAN, the highest filled level lies over the conduction edge or within 0.6 eV of it, so in a larger cell the band may take its electrons.", "At charge 0, the form given is a separate and much higher structure, and not the lowest charge's form with one electron fewer, so no level is taken from it.", "At charge −1, the film doesn't go back once the defect is undone, but in r²SCAN stays 0.38 eV over where it began."], "note_on_the_runs": "A run of rough relaxations has up to four, with the time of all and the steps of the longest.", "run_times": ["rough r²SCAN relaxations of a search, in our DFT code, 49 runs (145 atoms): 59 to 1,171 s each on 4 vCPUs (AMD EPYC, Intel Xeon).", "relaxations with a learned potential, and not DFT, 2 runs (145 atoms): 3 to 5 s each on one shared H100.", "r²SCAN relaxation and single point, in our DFT code, 6 runs (145 atoms): 111 to 591 s each on 8 vCPUs (AMD EPYC, Intel Xeon).", "single points in HSE06, DD-PBE0, HISS, with the search for lower states, in our DFT code, 4 runs (145 atoms): 40 to 149 s each on one H100.", "HSE06 relaxation and single point, in our DFT code, 4 runs (145 atoms): 20 to 63 s each on one H100.", "r²SCAN force constants by finite differences, in our DFT code, 3 runs (145 atoms): 123 to 428 s each on 8 vCPUs (AMD EPYC, Intel Xeon).", "the molecule O₂ in each method, in our DFT code (2 atoms): 42 s on one H200.", "the molecule H₂ in each method, in our DFT code (2 atoms): 59 s on one H200.", "single points in r²SCAN, HSE06, DD-PBE0, HISS, with the search for lower states, in our DFT code (145 atoms): 98 s on one H100.", "single points in HSE06, with the search for lower states, in our DFT code (145 atoms): 28 s on one H100."]}